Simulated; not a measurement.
{"formula": "FeV2O4", "space_group": "Fd-3m", "property": "the elastic constants, and the bulk, shear and Young's moduli", "method": {"name": "small strains, starting from the crystal as relaxed in BLYP", "program": "our DFT code", "run_in": "BLYP", "as_run": ["Our DFT code strained the relaxed crystal, in BLYP."], "in_general": "The cell is strained slightly along each independent direction, its atoms are relaxed, and the elastic constants are read from the stresses, in the ground state's own method and magnetic order. The moduli are Hill's means for a dense polycrystal at 0 K. They say how a perfect crystal gives at first, and nothing of when it yields or breaks. Our DFT code, VASP or ABINIT gives the forces and stresses, and our own scripts fit the constants to them. Outside our DFT code they also relax the atoms, and they correct VASP's stress for its cutoff.", "caveats": ["The ground state's runs didn't search the filling of the open d or f shell, so a state of lower energy, perhaps with a gap, may have been missed."]}, "notes": ["Our DFT code strained the relaxed crystal, in BLYP."], "values": {"bulk_modulus_in_GPa": 170, "shear_modulus_in_GPa": 44, "Young's_modulus_in_GPa": 120}, "structure": {"origin_choice": 2, "cell": {"a": 8.506}, "sites": [["Fe", "8a", 0.125, 0.125, 0.125], ["V", "16d", 0.5, 0.5, 0.5], ["O", "32e", 0.2592, 0.2592, 0.2592]], "relaxed_in": "BLYP", "starting_structure": "a measured one from the Crystallography Open Database"}, "notes_on_the_results": {"notes": ["Elastic constants in GPa (atoms relaxed under strains of about 2%): C₁₁ = 212, C₁₂ = 150, C₄₄ = 54.2.", "A polycrystal, by Hill's mean: bulk modulus 170 GPa, shear modulus 43.5 GPa, Young's modulus 120 GPa, Poisson's ratio 0.38."]}, "run_times": {"this_calculation": ["Our DFT code, BLYP relaxation in a fixed cell for the elastic constants, 3 runs (14 atoms, 11×11×11 k-mesh, spin-polarised): from 26 s (3 steps) to 3.0 min (5 steps) on 16 vCPUs (AMD EPYC), summing to 5.1 min."]}}